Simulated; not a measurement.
{"formula": "NiSn4", "space_group": "P4/mmm", "property": "relaxed structure and formation energy", "method": {"name": "r²SCAN", "program": "dft", "known_error": "On alloys and other crystals with few anions or none in our tests, it missed measured formation enthalpies by 0.05 eV per atom and volumes by 1.5% on average. Its competing phases and elements may have used any of our builds. Put on one zero, their energies agreed within 0.13 meV per atom in nine of ten, but about one magnetic run in fifty ended in another state."}, "notes": ["A learned potential took the relaxation's first steps, and DFT finished it. No distortion of lower symmetry was looked for, except any that an order of spins or orbitals brings, so the crystal may be unstable against one.", "The values with spin–orbit coupling rest on a further run, with no atom moved. All the others leave it out.", "The hull is built from a list of measured and predicted phases of these elements, in the same method. Most of those were relaxed by a learned potential and then loosely by DFT, which in a few left the potential's cell as it was.", "In our tests the cohesive energies of 22 transition metals missed by 0.4 eV per atom on average, and a compound carries its elements' errors in proportion.", "The states at the Fermi level are averaged over about 0.1 eV.", "The formation energy is relative to ferromagnetic fcc Ni and grey Sn.", "r²SCAN puts grey tin, the reference for Sn, about 0.1 eV per atom too far below white tin, the metal (against the real difference in Mehl et al., arXiv:2010.07168). So a metal's formation energy can be about 0.1 eV too high for each Sn atom, as our fit to measured intermetallics also finds, with a wide scatter. That changes its energy above the hull only where elemental Sn is a competing phase."], "caution": "Some of these results are doubtful; see the notes after them.", "values": {"formation_energy_eV_per_atom": 0.004, "energy_above_hull_meV_per_atom": 88, "cohesive_energy_eV_per_atom": 3.54, "band_gap_eV": 0.0, "states_at_fermi_level_per_eV_per_atom": 0.42, "unenhanced_sommerfeld_coefficient_mJ_per_K2_per_mol_of_atoms": 0.99, "density_g_per_cm3": 7.49, "volume_Å3_per_atom": 23.66, "magnetic_order": "none", "formation_energy_with_spin_orbit_eV_per_atom": 0.008, "band_gap_with_spin_orbit_eV": 0.0, "states_at_fermi_level_with_spin_orbit_per_eV_per_atom": 0.42, "dimensions_of_bonding": 3, "is_polar": false, "nearest_neighbours_Å": {"Ni–Sn": 2.7}, "neighbours": {"Ni": "8 Sn at 2.70 Å [cube]", "Sn": "2 Ni at 2.70 Å (108° apart) and 6 Sn (1 at 3.00, 4 at 3.10 and 1 at 3.16 Å)"}, "lowest_mixture_of_other_formulas": [{"formula": "Sn", "share_of_atoms": 0.6}, {"formula": "NiSn", "space_group": "P6_3/mmc", "share_of_atoms": 0.4, "formation_energy_eV_per_atom": -0.21}], "energy_above_that_mixture_meV_per_atom": 88}, "structure": {"cell": {"a": 4.384, "c": 6.157}, "sites": [["Ni", "1a", 0, 0, 0], ["Sn", "4i", 0, 0.5, 0.2564]], "relaxed_in": "r²SCAN", "before_relaxation": {"source": "a calculated one, made by putting other elements into a structure from the Materials Project or the Crystallography Open Database and relaxing it with the learned potential PET-OMat", "space_group": "P4/nbm", "origin_choice": 2, "cell": {"a": 6.408, "c": 5.653}, "sites": [["Ni", "2a", 0.25, 0.25, 0], ["Sn", "8m", 0.0762, 0.9238, 0.2502]]}}, "notes_on_the_results": {"notes": ["The crystal's relaxation moved far from the starting structure.", "The crystal's relaxation began in space group P4/nbm with 10 atoms in the primitive cell, and ended within 0.03 Å of the higher symmetry of space group P4/mmm.", "Another structure of this formula, one built by analogy in space group Ccce, lies 5 meV per atom below the crystal, which counts as a tie, and its volume is about 4% smaller.", "No lower state came from starting with parallel or opposed spins."]}, "run_times": {"relaxation_and_ground_state": ["The learned potential PET-OMat, first guess at the structure, which DFT may not use (10 atoms): 9 s on 4 vCPUs (AMD EPYC).", "r²SCAN single point, 20 runs: from 5 s (5 atoms, 256 k-points, light settings) to 36 s (20 atoms, 64 k-points, spin-polarised, light settings) on 4 vCPUs, summing to 4.9 min.", "r²SCAN relaxation, 5 runs: from 8 s (5 atoms, 288 k-points, 4 steps) to 49 s (10 atoms, 160 k-points, 11 steps) on 4 vCPUs, summing to 2.2 min.", "r²SCAN single point with band energies (5 atoms, 392 k-points, bands at 186 k-points): 7 s on 4 vCPUs (Intel Xeon 6975P-C).", "r²SCAN single point with density of states (5 atoms, 245 k-points, 1,960-point k-mesh for the density of states): 11 s on 4 vCPUs (Intel Xeon 6975P-C).", "r²SCAN+SOC single point with density of states (5 atoms, 245 k-points, 1,960-point k-mesh for the density of states): 64 s on 4 vCPUs (Intel Xeon Platinum 8124M).", "Together these used 34 vCPU-minutes."]}}